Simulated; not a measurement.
{"formula": "Rb2SrNiF6", "space_group": "Fm-3m", "property": "orbital make-up of the electronic states", "method": {"name": "r²SCAN+U (U = 2.4 eV on Ni), with Löwdin's projections of the states", "program": "our DFT code", "known_error": "In our tests on eleven compounds of Cr to Ni, VASP's U, which acts on other orbitals than our DFT code's, gave the d states 1 to 9 points more of the valence edge, in one made the lowest empty state another band's, and moved the d states' centre up by up to 0.4 eV and the anion's p down by up to 0.6 in the five where those were compared, while another choice of orbitals often changes a share by 10 to 60% of itself."}, "notes": ["Our DFT code projects the states on free atoms' orbitals, made orthogonal by Löwdin's method, and our own script averages over energy, so counts and shares are approximate.", "A shell's centre is the mean energy of the middle 80% of its filled states, over all its element's atoms, and its marks are the means around their 10% and 90% points. Its count includes its share of the bonds, so a formally empty shell has one too.", "What a shell has below the lowest energy that is counted, as in the 2s bands of N, O and F, is left out, so its count can be short.", "Energies are from the valence-band top, and states are counted down to −12 eV, or −17 for Rb 4p. A shell may have gaps between its marks, so its centre is a mean and needn't be a level. Weight in a distant band can pull a mark far out, and the centre too.", "The U lowers the filled states of the shell that it acts on and raises the empty ones, so these figures depend on its size.", "The shares of the highest filled and the lowest empty state are means over any states that are degenerate with them. Those within 0.3 eV can differ, since a flatter band nearby can outweigh that state.", "The rest of the states lies in shells that aren't named, such as most elements' outer s, or in no orbital, as between the atoms. Most metals' empty p shells aren't projected on, so their neighbours' counts and shares take in part of that weight.", "The empty d shell of Sr is projected on for the shares, and not for the counts.", "The d shell of Sr is wide enough to take in part of the neighbours' states, so its weight in the filled states can be too high.", "These states are calculated without spin–orbit coupling, which would split Rb 4p.", "The remaining notes are on the crystal's structure and ground state.", "In our tests on five chlorides and bromides, the gap in r²SCAN with a U was up to 1.5 eV too narrow. We have tested no fluoride, whose gap may be several eV too narrow.", "r²SCAN+U can choose the wrong magnetic order, or give one to a crystal that really has none."], "caution": "The crystal's structure or ground state is in some doubt; see the notes after the results.", "values": {"filled_shells": {"Rb 4p": {"electrons_per_atom": 6.0, "centre_eV": -8.57, "lower_mark_eV": -8.7, "upper_mark_eV": -8.5}, "Ni 3d": {"electrons_per_atom": 8.1, "centre_eV": -1.3, "lower_mark_eV": -4.2, "upper_mark_eV": 0.0}, "F 2p": {"electrons_per_atom": 5.8, "centre_eV": -2.4, "lower_mark_eV": -3.6, "upper_mark_eV": -1.3}}, "shares_within_0.3_eV_of_the_valence_band_top_percent": {"Ni 3d": 66, "F 2p": 32, "Sr 4d": 1, "the rest": 1}, "shares_within_0.3_eV_of_the_conduction_band_bottom_percent": {"Ni 3d": 88, "F 2p": 8, "Sr 4d": 1, "the rest": 3}, "shares_of_the_highest_filled_state_percent": {"Ni 3d": 80, "F 2p": 20}, "shares_of_the_lowest_empty_state_percent": {"Ni 3d": 88, "F 2p": 7, "Sr 4d": 1, "the rest": 4}}, "structure": {"cell": {"a": 8.747}, "sites": [["Rb", "8c", 0.25, 0.25, 0.25], ["Sr", "4a", 0, 0, 0], ["Ni", "4b", 0.5, 0.5, 0.5], ["F", "24e", 0.2699, 0, 0]], "relaxed_in": "r²SCAN+U (U = 2.4 eV on Ni)", "starting_structure": "a calculated one from the Alexandria database"}, "ground_state": {"method": "r²SCAN+U", "program": "our DFT code", "energy_above_hull_meV_per_atom": 39, "magnetic_order": "antiferromagnetic", "kind_of_order_is_decided_in_this_method": false}, "notes_on_the_results": {"notes": ["The highest energy at which Rb 4p holds most of the states is −8.42 eV, and the next band begins 3.85 eV above that.", "The remaining notes are on the crystal's structure and ground state.", "The magnetic order is undecided, since the lowest states are too close to rank with confidence.", "The gap depends on the order: in r²SCAN+U and on the same k-points, another state, with a net moment of 2.0 μB per formula unit, has a gap that is 0.10 eV narrower."]}, "run_times": {"this_property": ["Our DFT code, r²SCAN+U single point with density of states, 2 runs (20 atoms, 5×5×5 k-mesh, 11×11×11 k-mesh for the density of states, spin-polarised): 69 to 77 s each on 16 vCPUs (Intel Xeon).", "Of these, the runs added for the analysis of the shells (methods run: r²SCAN+U) used 21 vCPU-minutes.", "Of these, the runs added for the analysis of the band edges (methods run: r²SCAN+U) used 18 vCPU-minutes.", "A calculation may also rest on runs that weren't added for it."]}}